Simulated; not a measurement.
{"formula": "Ni8RuRh2", "space_group": "C2/m", "property": "magnetocrystalline anisotropy and orbital moments", "method": {"name": "r²SCAN with spin–orbit coupling, in the projected form, by second variation, summed by tetrahedra, without the spins' canting", "program": "dft", "known_error": "On 20 ferromagnetic metals in our tests, given their measured structures and orders, it had the measured easy direction for 16 and the anisotropy constant within a factor of two for 10, but another order can reverse its sign. r²SCAN has no unique form for spins that can tilt. On 60 random magnets with small cells, in the DFT code but with smearing, older PAW data and coarser k-meshes, the spin–orbit part in its multicollinear form, which we trust less, differed from the projected form's by a median of 21%, and had the other sign for 6."}, "notes": ["The anisotropy is for 0 K, and includes the dipolar energy. We haven't tested the orbital moments against measurements.", "An element's sites are numbered as they come in the structure.", "The remaining notes are on the crystal's structure and ground state.", "The ground state leaves out spin–orbit coupling, which is strong on Ru and Rh, and can change or remove the moments, and with them the order and any gap.", "r²SCAN can give a metal moments that are too large, or that the real one lacks, and can choose the wrong order."], "caution": "Some of these results are doubtful; see the notes after them.", "structure": {"cell": {"a": 8.02, "b": 3.59, "c": 9.177, "beta": 105.04}, "sites": [["Ni", "4i", 0.0905, 0, 0.6311], ["Ni", "4i", 0.272, 0, 0.9099], ["Ni", "4i", 0.3697, 0, 0.5468], ["Ni", "4i", 0.4523, 0, 0.1831], ["Ru", "2a", 0, 0, 0], ["Rh", "4i", 0.1836, 0, 0.2782]], "relaxed_in": "r²SCAN", "starting_structure": "a calculated one from the Alexandria database"}, "values": {"anisotropy_constant_MJ_per_m3": 0.092, "anisotropy_energy_meV_per_magnetic_atom": 0.0067, "easy_axis": "[4 0 −1]", "hard_axis": "[0.57 0 1]", "direction_is_clear_of_the_k_point_error": false, "spin_magnetisation_T": 0.87, "orbital_moments_μB": {"spins along [4 0 −1]": {"Ni1": 0.057, "Ni2": 0.049, "Ni3": 0.055, "Ni4": 0.055, "Ru": 0.049, "Rh": 0.05}, "spins along b": {"Ni1": 0.057, "Ni2": 0.053, "Ni3": 0.06, "Ni4": 0.059, "Ru": 0.044, "Rh": 0.055}}}, "ground_state": {"method": "r²SCAN", "program": "dft", "energy_above_hull_meV_per_atom": 41, "magnetic_order": "ferromagnetic"}, "notes_on_the_results": {"notes": ["Spin–orbit coupling is added to the collinear state by second variation. In r²SCAN the spin moments within atomic spheres are Ni1 0.88, Ni2 0.84, Ni3 0.90, Ni4 0.90, Ru 1.42, Rh 0.82 μB. The magnetic atoms are taken to be those of Ni1, Ni2, Ni3, Ni4, Ru and Rh.", "The easiest direction comes out as [4 0 −1]. Spins along b cost 0.0067 meV per magnetic atom more, and along [0.57 0 1], the hardest, 0.1463. The barrier between the first two is K = 0.092 MJ/m³, to within about 0.060 from the k-points and how they are summed. K is too near its error, so which direction is easier isn't settled.", "In meV per magnetic atom, the energy along b less that along [4 0 −1] is made of −0.0020 from spin–orbit coupling in second variation with smearing, +0.0087 from removing the smearing and +0.0000 from the dipolar fields between the atoms (without a sample's shape). Half the change in each element's spin–orbit energy is Ni −0.0461, Ru −0.0055, Rh +0.0520. That splits what two elements cause together equally between them, and would add up to the first part if second order were exact. The shares leave out what removing the smearing adds, so they are at best a rough guide to which element causes the anisotropy.", "Orbital moments are means over a site's atoms, projected on orthogonalised (Löwdin) atomic orbitals, in second variation, and positive where parallel to the atom's spin.", "The anisotropy field 2|K|/M would be 0.267 T and the hardness 0.39, but no field, magnetic hardness or energy product is given as a value, since K's sign isn't settled.", "The elements' parts nearly cancel, so second variation may be far off a self-consistent result.", "The dipolar part is summed over the spin density of the run without spin–orbit coupling. It leaves out each atom's field on itself, taking an atom to be all the points that lie nearest to it.", "In its projected form, r²SCAN sees the spin density only along the direction that is being tested, so a tilt of the spins away from that direction has no exchange field. Symmetry lets the spins cant when they lie along some of these directions. The projected form leaves out the energy of that canting, which can exceed the whole anisotropy, and reverse its sign.", "The finest k-mesh has 10,935 points. The directions' energies are summed on it by tetrahedra, which have no smearing but converge more slowly with the k-mesh. The density, the spin and orbital moments and the elements' shares have a Gaussian smearing of 0.1 eV. The PAW data and the cutoff, of 528 eV, are the defaults of the DFT code."]}, "run_times": {"this_property": ["r²SCAN single point (11 atoms, 405 k-points, spin-polarised): 62 s on 8 vCPUs (Intel Xeon).", "NumPy and SciPy, dipolar sum over the spin density: 6 s on 8 vCPUs (Intel Xeon).", "r²SCAN single point with force-theorem magnetic anisotropy, continued from the converged state, 2 runs (11 atoms, 405 k-points, spin-polarised): 12 min (3,240-point k-mesh for the non-self-consistent bands) and 43 min (10,935-point k-mesh for the non-self-consistent bands) on 8 vCPUs (Intel Xeon).", "Together these used 7.5 vCPU-hours."]}}